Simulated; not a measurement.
{"molecule": "MoCpCl(CO)2", "what": "How dicarbonylchloro(cyclopentadienyl)molybdenum ionises, takes up an electron and breaks into ions, in the gas", "formula": "C7H5ClMoO2", "ligands": {"Cp": "cyclopentadienyl", "CO": "carbonyl"}, "about": "Each species is calculated as one molecule in vacuum, in its lowest form found. Molecules are chosen to fill series, and some have never been made.", "series": ["The ions of MCpCl(CO)2, in the gas", "The ions of MoCp(CO)2X, in the gas", "The ions of MoCpCl(CO)ₙ, in the gas", "Ions by the loss of Cp from MCpCl(CO)2, in the gas", "Ions by the loss of Cp from MoCp(CO)2X, in the gas", "Ions by the loss of Cp from MoCpCl(CO)ₙ, in the gas", "Ions by the loss of Cl from MCpCl(CO)2, in the gas", "Ions by the loss of X from MoCp(CO)2X, in the gas", "Ions by the loss of Cl from MoCpCl(CO)ₙ, in the gas", "Ions by the loss of CO from MCpCl(CO)2, in the gas", "Ions by the loss of CO from MoCp(CO)2X, in the gas", "Ions by the loss of CO from MoCpCl(CO)ₙ, in the gas"], "method": {"program": "PySCF 2.15.1, with density fitting. Our own code converges most of its orbitals, by direct minimisation, moves the atoms, and does some of its sums in a faster order.", "structures": "Relaxed in ωB97X-D3(BJ) and def2-TZVP (def2-SVP on C and H past 12 atoms), with core potentials beyond Kr, and with diffuse s and p functions for an anion. Differences of its forces gave the harmonic vibrations. Hirshfeld's charges and spins rest on spherical, spin-restricted Hartree–Fock atoms in their ground configurations, with fractional fillings.", "search": "A neutral's shapes, conformers and spins were searched with the learned potential OrbMol-v2, and then with DFT. Each ion was relaxed in its likely spins, first in def2-SVP, from the neutral's structure, from forms that the potential proposed and, with up to 8 atoms, from stretched and bent ones. It's the lowest form that any start reached, even if its bonds changed. Other isomers weren't searched for, and may lie lower.", "energies": "Differences of single points on those structures, with all electrons and scalar relativity (X2C), in x2c-TZVPPall with diffuse s, p and d functions (on H, x2c-TZVPall with a diffuse s). Each electronic state is the lowest found in ωB97X-D3(BJ), and the other methods start from it. Open shells are unrestricted, and so is a singlet where that was found to lower it. The main method is ωB97M-V, whose VV10 term is added after convergence, and B2GP-PLYP is a double hybrid. Each species has the spin that is lowest in ωB97M-V, unless all three other functionals put another lower. PBE0, and r²SCAN more so, tend to spread a hole or an extra electron too widely, which makes such ions too stable. An anion counts only if it holds its electron, in ωB97M-V and at its own structure, since the energy of one that doesn't depends on the basis.", "shared_terms": "Every method's value includes the same spin–orbit shift, from two-component X2C with Boettger's screening, in a split-valence basis, with 30% exact and 70% non-collinear Slater exchange, whose spin part is scaled where a transition metal's spin would otherwise change. In tests that scaling itself lowered a state by up to 0.14 eV (2% of an ionisation energy), and which states had it isn't recorded. The shift can also miss much of a degenerate level's lowering, which matters most in small radicals of heavy metals. Adiabatic values and thresholds are for 0 K, with the same unscaled zero-point energies. Vertical ones have none. An affinity is positive where the anion lies below the neutral.", "neutrals_whose_search_was_refined_in_PBE0-D3(BJ)_in_dft": ["Cp", "MoCp(CO)2", "CO"]}, "checks_against_measurements": ["On 24 measured vertical ionisation energies of transition metals' compounds (d⁰ and d¹⁰ halides and oxides, metallocenes and two carbonyls), ωB97M-V is off by a mean of 0.22 eV (2.3%), which passes the limit of 5% that was set beforehand, as do its trends. It had no case like this one, so this counts as unchecked.", "On 23 measured adiabatic ionisation energies of transition metals' compounds (small oxides, carbonyls, Cp compounds and three monofluorides), ωB97M-V is off by a mean of 0.22 eV (2.9%), which passes the limit of 5% that was set beforehand, as do its trends. It had no case like this one, so this counts as unchecked.", "On 36 measured adiabatic electron affinities of transition metals' compounds (mostly oxides and carbonyls, with only two halides), ωB97M-V is off by a mean of 0.20 eV (9.8%), which passes the limit of 12% that was set beforehand, as do its trends. It had no case like this one, so this counts as unchecked.", "On 14 measured vertical detachment energies (two thirds of them of metal halides' closed-shell anions), ωB97M-V is off by a mean of 0.13 eV (2.7%), but that is too few to judge. It gave no value for 1 more. Its mean signed error is -2.0%, and its largest is 0.22 eV. Its differences between related molecules are 17% off, and 5 of the 5 that are clearly not zero have the right sign. The other methods' mean errors are PBE0-D3(BJ) 11.1% on 14, r²SCAN-D4 15.0% on 14, B2GP-PLYP-D3(BJ) 5.4% on 14, CCSD(T) 1.2% on 14.", "On 16 measured thresholds of dissociative ionisation (of halomethanes, three hydrides and three carbonyls), ωB97M-V is off by a mean of 0.25 eV (2.1%), which passes the limit of 3% that was set beforehand, as do its trends. It had no case like this one, so this counts as unchecked.", "Vertical affinities and the other thresholds have no check of their own."], "check_of_the_search": "120 of these molecules, of up to 25 atoms, were drawn at random and calculated again from other starts, with twice the search. Of 63 main-group ones, 59 kept their ionisation energies and adiabatic affinity within 0.05 eV (about 0.5% of an ionisation energy), and in 1 a value changed by over 0.2 eV or only one search found the ion. Of 57 with a transition metal, 54 kept their ionisation energies and adiabatic affinity within 0.05 eV (about 0.5% of an ionisation energy), and in none a value changed by over 0.2 eV or only one search found the ion.", "check_in_a_second_code": "Psi4 1.11 repeated ωB97M-V's single points for 56 small molecules drawn at random, from its own first guess and with no search for the electronic state. Of 99 adiabatic ionisation energies and affinities, 88 agree within 0.02 eV (about 0.2% of an ionisation energy, or 1% of an affinity), and 9 differ by over 0.1 eV. In 8 of those Psi4's total energies are the higher, as they would be if it stopped in a higher state. The median difference is 0.3 meV. ", "doubts": ["Some of these results are doubtful; see the notes after them."], "ionisation": {"vertical_ionisation_energy": {"eV": {"ωB97M-V": 7.44, "PBE0-D3(BJ)": 7.43, "r²SCAN-D4": 7.38, "B2GP-PLYP-D3(BJ)": 7.5}, "agreement": "They agree on its sign, and span 0.12 eV (2% of ωB97M-V's).", "of_which_eV": {"spin–orbit": 0.0}}, "adiabatic_ionisation_energy": {"eV": {"ωB97M-V": 7.02, "PBE0-D3(BJ)": 7.11, "r²SCAN-D4": 7.16, "B2GP-PLYP-D3(BJ)": 7.21}, "agreement": "They agree on its sign, and span 0.19 eV (3% of ωB97M-V's).", "of_which_eV": {"zero-point": 0.0, "spin–orbit": 0.0}}, "the_ion's_relaxation_from_the_neutral's_structure_in_ωB97M-V_eV": -0.42, "the_orbital_that_is_emptied_in_ωB97M-V": {"percent_on": {"Mo 4d": 57, "Cl 3p": 14, "C 2p": 13, "O 2p": 12}, "rms_radius_Å": 1.9, "without_that_electron_it_is_a": "doublet"}}, "attachment": {"vertical_electron_affinity": {"eV": {"ωB97M-V": 1.77, "PBE0-D3(BJ)": 1.89, "r²SCAN-D4": 1.9, "B2GP-PLYP-D3(BJ)": 1.9}, "agreement": "They agree on its sign, and span 0.13 eV (7% of ωB97M-V's).", "of_which_eV": {"spin–orbit": 0.0}}, "adiabatic_electron_affinity": {"eV": {"ωB97M-V": 2.12, "PBE0-D3(BJ)": 2.2, "r²SCAN-D4": 2.26, "B2GP-PLYP-D3(BJ)": 2.23}, "agreement": "They agree on its sign, and span 0.14 eV (7% of ωB97M-V's).", "of_which_eV": {"zero-point": 0.05, "spin–orbit": 0.0}}, "anion's_vertical_detachment_energy": {"eV": {"ωB97M-V": 2.37, "PBE0-D3(BJ)": 2.42, "r²SCAN-D4": 2.41, "B2GP-PLYP-D3(BJ)": 2.55}, "agreement": "They agree on its sign, and span 0.18 eV (8% of ωB97M-V's).", "of_which_eV": {"spin–orbit": -0.01}}, "the_ion's_relaxation_from_the_neutral's_structure_in_ωB97M-V_eV": -0.29, "the_extra_electron's_orbital_in_the_relaxed_anion_in_ωB97M-V": {"percent_on": {"Mo 4d": 62, "C 2p": 17, "Cl 3p": 9, "O 2p": 7}, "rms_radius_Å": 1.8, "note": "One of the two states is a broken-symmetry singlet, which can make this orbital too local.", "without_that_electron_it_is_a": "singlet"}}, "breaking": {"a_threshold_is": "The least energy that an electron has to bring, for two parts at rest in their lowest forms. An ion can appear later than that, since no barrier or rate of breaking is calculated, and attachment happens only at the molecule's resonances, which aren't calculated either. A negative threshold means that the step gives out energy. To break a bond into neutrals or an ion pair, an electron usually has to excite the molecule first, which can take several eV more than the energy given. Only the breaks that are listed were calculated, and another, such as one within a ligand or the loss of H2 or HX, may need less.", "breaks": [{"parts": [{"species": "MoCl(CO)2", "name": "dicarbonylchloromolybdenum", "spins": {"MoCl(CO)2": "quartet", "MoCl(CO)2⁺": "triplet", "MoCl(CO)2⁻": "triplet"}, "in_ωB97M-V_eV": {"adiabatic ionisation energy": 7.79, "adiabatic electron affinity": 2.27}}, {"species": "Cp", "name": "cyclopentadienyl radical", "spins": {"Cp": "doublet", "Cp⁺": "triplet", "Cp⁻": "singlet"}, "in_ωB97M-V_eV": {"adiabatic ionisation energy": 8.32, "adiabatic electron affinity": 1.78}}], "thresholds": [{"bond dissociation energy at 0 K": "MoCpCl(CO)2 → MoCl(CO)2 + Cp", "eV": {"ωB97M-V": 3.98, "PBE0-D3(BJ)": 3.91, "r²SCAN-D4": 3.88, "B2GP-PLYP-D3(BJ)": 4.44}, "of_which_eV": {"spin–orbit": 0.0}}, {"dissociative ionisation": "e⁻ + MoCpCl(CO)2 → MoCl(CO)2⁺ + Cp + 2 e⁻", "eV": {"ωB97M-V": 11.77, "PBE0-D3(BJ)": 11.83, "r²SCAN-D4": 11.79, "B2GP-PLYP-D3(BJ)": 12.32}, "agreement": "They agree on its sign, and span 0.55 eV (5% of ωB97M-V's).", "of_which_eV": {"zero-point": -0.21, "spin–orbit": 0.0}, "dissociation_energy_of_MoCpCl(CO)2⁺_into_these_in_ωB97M-V_eV": 4.75}, {"dissociative ionisation": "e⁻ + MoCpCl(CO)2 → MoCl(CO)2 + Cp⁺ + 2 e⁻", "eV": {"ωB97M-V": 12.29, "PBE0-D3(BJ)": 12.16, "r²SCAN-D4": 12.07, "B2GP-PLYP-D3(BJ)": 12.63}, "agreement": "They agree on its sign, and span 0.56 eV (5% of ωB97M-V's).", "of_which_eV": {"zero-point": -0.15, "spin–orbit": 0.0}, "dissociation_energy_of_MoCpCl(CO)2⁺_into_these_in_ωB97M-V_eV": 5.28}, {"dissociative attachment": "e⁻ + MoCpCl(CO)2 → MoCl(CO)2⁻ + Cp", "eV": {"ωB97M-V": 1.7, "PBE0-D3(BJ)": 1.46, "r²SCAN-D4": 1.34, "B2GP-PLYP-D3(BJ)": 1.75}, "agreement": "They agree on its sign, and span 0.41 eV (24% of ωB97M-V's).", "of_which_eV": {"zero-point": -0.22, "spin–orbit": 0.0}, "dissociation_energy_of_MoCpCl(CO)2⁻_into_these_in_ωB97M-V_eV": 3.82}, {"dissociative attachment": "e⁻ + MoCpCl(CO)2 → MoCl(CO)2 + Cp⁻", "eV": {"ωB97M-V": 2.19, "PBE0-D3(BJ)": 2.18, "r²SCAN-D4": 2.19, "B2GP-PLYP-D3(BJ)": 2.61}, "agreement": "They agree on its sign, and span 0.43 eV (20% of ωB97M-V's).", "of_which_eV": {"zero-point": -0.22, "spin–orbit": 0.0}, "dissociation_energy_of_MoCpCl(CO)2⁻_into_these_in_ωB97M-V_eV": 4.31}, {"ion pair": "e⁻ + MoCpCl(CO)2 → MoCl(CO)2⁺ + Cp⁻ + e⁻", "eV": {"ωB97M-V": 9.99, "PBE0-D3(BJ)": 10.1, "r²SCAN-D4": 10.1, "B2GP-PLYP-D3(BJ)": 10.48}, "agreement": "They agree on its sign, and span 0.49 eV (5% of ωB97M-V's).", "of_which_eV": {"zero-point": -0.2, "spin–orbit": 0.0}}]}, {"parts": [{"species": "MoCp(CO)2", "name": "dicarbonyl(cyclopentadienyl)molybdenum", "spins": {"MoCp(CO)2": "doublet", "MoCp(CO)2⁺": "triplet", "MoCp(CO)2⁻": "singlet"}, "in_ωB97M-V_eV": {"adiabatic ionisation energy": 6.78, "adiabatic electron affinity": 1.45}}, {"species": "Cl", "name": "chlorine atom", "spins": {"Cl": "doublet", "Cl⁺": "triplet", "Cl⁻": "singlet"}, "in_ωB97M-V_eV": {"adiabatic ionisation energy": 12.99, "adiabatic electron affinity": 3.59}}], "thresholds": [{"bond dissociation energy at 0 K": "MoCpCl(CO)2 → MoCp(CO)2 + Cl", "eV": {"ωB97M-V": 3.96, "PBE0-D3(BJ)": 3.9, "r²SCAN-D4": 3.99, "B2GP-PLYP-D3(BJ)": 4.0}, "agreement": "They agree on its sign, and span 0.10 eV (3% of ωB97M-V's).", "of_which_eV": {"zero-point": -0.05, "spin–orbit": -0.04}}, {"dissociative ionisation": "e⁻ + MoCpCl(CO)2 → MoCp(CO)2⁺ + Cl + 2 e⁻", "eV": {"ωB97M-V": 10.74, "PBE0-D3(BJ)": 10.82, "r²SCAN-D4": 11.01, "B2GP-PLYP-D3(BJ)": 11.03}, "agreement": "They agree on its sign, and span 0.29 eV (3% of ωB97M-V's).", "of_which_eV": {"zero-point": -0.05, "spin–orbit": -0.04}, "dissociation_energy_of_MoCpCl(CO)2⁺_into_these_in_ωB97M-V_eV": 3.72}, {"dissociative ionisation": "e⁻ + MoCpCl(CO)2 → MoCp(CO)2 + Cl⁺ + 2 e⁻", "eV": {"ωB97M-V": 16.94, "PBE0-D3(BJ)": 16.88, "r²SCAN-D4": 17.02, "B2GP-PLYP-D3(BJ)": 16.88}, "agreement": "They agree on its sign, and span 0.14 eV (1% of ωB97M-V's).", "of_which_eV": {"zero-point": -0.05, "spin–orbit": -0.01}, "dissociation_energy_of_MoCpCl(CO)2⁺_into_these_in_ωB97M-V_eV": 9.93}, {"dissociative attachment": "e⁻ + MoCpCl(CO)2 → MoCp(CO)2⁻ + Cl", "eV": {"ωB97M-V": 2.51, "PBE0-D3(BJ)": 2.32, "r²SCAN-D4": 2.35, "B2GP-PLYP-D3(BJ)": 2.14}, "agreement": "They agree on its sign, and span 0.37 eV (15% of ωB97M-V's).", "of_which_eV": {"zero-point": -0.04, "spin–orbit": -0.04}, "dissociation_energy_of_MoCpCl(CO)2⁻_into_these_in_ωB97M-V_eV": 4.62}, {"dissociative attachment": "e⁻ + MoCpCl(CO)2 → MoCp(CO)2 + Cl⁻", "eV": {"ωB97M-V": 0.37, "PBE0-D3(BJ)": 0.38, "r²SCAN-D4": 0.42, "B2GP-PLYP-D3(BJ)": 0.49}, "agreement": "They agree on its sign, and span 0.12 eV (32% of ωB97M-V's).", "of_which_eV": {"zero-point": -0.05, "spin–orbit": 0.0}, "dissociation_energy_of_MoCpCl(CO)2⁻_into_these_in_ωB97M-V_eV": 2.49}, {"ion pair": "e⁻ + MoCpCl(CO)2 → MoCp(CO)2⁺ + Cl⁻ + e⁻", "eV": {"ωB97M-V": 7.15, "PBE0-D3(BJ)": 7.3, "r²SCAN-D4": 7.43, "B2GP-PLYP-D3(BJ)": 7.52}, "agreement": "They agree on its sign, and span 0.37 eV (5% of ωB97M-V's).", "of_which_eV": {"zero-point": -0.05, "spin–orbit": 0.0}}]}, {"parts": [{"species": "MoCpCl(CO)", "name": "carbonylchloro(cyclopentadienyl)molybdenum", "spins": {"MoCpCl(CO)": "triplet", "MoCpCl(CO)⁺": "doublet", "MoCpCl(CO)⁻": "doublet"}, "in_ωB97M-V_eV": {"adiabatic ionisation energy": 6.9, "adiabatic electron affinity": 1.47}}, {"species": "CO", "name": "carbon monoxide", "spins": {"CO": "singlet", "CO⁺": "doublet"}, "in_ωB97M-V_eV": {"adiabatic ionisation energy": 14.21}, "notes": ["No form of CO⁻ was found that holds its electron and lies less than 1 eV above CO, in ωB97X-D3(BJ) and without zero-point energy."]}], "thresholds": [{"bond dissociation energy at 0 K": "MoCpCl(CO)2 → MoCpCl(CO) + CO", "eV": {"ωB97M-V": 1.37, "PBE0-D3(BJ)": 1.63, "r²SCAN-D4": 1.72, "B2GP-PLYP-D3(BJ)": 1.78}, "agreement": "They agree on its sign, and span 0.41 eV (30% of ωB97M-V's).", "of_which_eV": {"zero-point": -0.12, "spin–orbit": 0.0}}, {"dissociative ionisation": "e⁻ + MoCpCl(CO)2 → MoCpCl(CO)⁺ + CO + 2 e⁻", "eV": {"ωB97M-V": 8.27, "PBE0-D3(BJ)": 8.56, "r²SCAN-D4": 8.69, "B2GP-PLYP-D3(BJ)": 8.63}, "agreement": "They agree on its sign, and span 0.42 eV (5% of ωB97M-V's).", "of_which_eV": {"zero-point": -0.08, "spin–orbit": 0.0}, "dissociation_energy_of_MoCpCl(CO)2⁺_into_these_in_ωB97M-V_eV": 1.25}, {"dissociative ionisation": "e⁻ + MoCpCl(CO)2 → MoCpCl(CO) + CO⁺ + 2 e⁻", "eV": {"ωB97M-V": 15.58, "PBE0-D3(BJ)": 15.6, "r²SCAN-D4": 15.56, "B2GP-PLYP-D3(BJ)": 15.81}, "agreement": "They agree on its sign, and span 0.25 eV (2% of ωB97M-V's).", "of_which_eV": {"zero-point": -0.11, "spin–orbit": 0.0}, "dissociation_energy_of_MoCpCl(CO)2⁺_into_these_in_ωB97M-V_eV": 8.57}, {"dissociative attachment": "e⁻ + MoCpCl(CO)2 → MoCpCl(CO)⁻ + CO", "eV": {"ωB97M-V": -0.1, "B2GP-PLYP-D3(BJ)": 0.05}, "of_which_eV": {"zero-point": -0.11, "spin–orbit": 0.0}, "dissociation_energy_of_MoCpCl(CO)2⁻_into_these_in_ωB97M-V_eV": 2.02}, {"ion pair": "e⁻ + MoCpCl(CO)2 → MoCpCl(CO)⁻ + CO⁺ + e⁻", "eV": {"ωB97M-V": 14.12, "PBE0-D3(BJ)": 14.12, "r²SCAN-D4": 14.07, "B2GP-PLYP-D3(BJ)": 14.08}, "agreement": "They agree on its sign, and span 0.05 eV (0% of ωB97M-V's).", "of_which_eV": {"zero-point": -0.11, "spin–orbit": 0.0}}]}], "notes": ["In ωB97M-V the lowest dissociative ionisation here is e⁻ + MoCpCl(CO)2 → MoCpCl(CO)⁺ + CO + 2 e⁻, at 8.27 eV. It's the lowest in the other methods too.", "In ωB97M-V the lowest dissociative attachment here is e⁻ + MoCpCl(CO)2 → MoCpCl(CO)⁻ + CO, at -0.10 eV. It's the lowest in the other methods too."]}, "structures": [{"species": "MoCpCl(CO)2", "spin": "singlet", "spins_relaxed": ["singlet", "triplet", "quintet"], "electronic_energies_of_other_low_spins_over_this_one_eV": {"triplet": {"ωB97M-V": 0.06, "PBE0-D3(BJ)": 0.07, "r²SCAN-D4": 0.06, "B2GP-PLYP-D3(BJ)": 0.27}}, "starts_relaxed": {"by the learned potential": 58, "by DFT": 4}, "in_ωB97X-D3(BJ)": {"parts": [{"part": "Mo", "count": 1, "Hirshfeld_charge_e": 0.41}, {"part": "Cp", "count": 1, "distances_Å": {"Mo–C": [2.281, 2.289, 2.29, 2.391, 2.392]}, "Hirshfeld_charge_e": 0.05}, {"part": "Cl", "count": 1, "distances_Å": {"Mo–Cl": 2.313}, "Hirshfeld_charge_e": -0.29}, {"part": "CO", "count": 2, "distances_Å": {"Mo–C": 1.96}, "Hirshfeld_charge_e": -0.09}], "angles_degrees": {"C–Mo–C": [75], "C–Mo–Cl": [101], "C–Mo–Cp": [120], "Cl–Mo–Cp": [126]}, "zero_point_energy_eV": 2.821, "atoms_Å": "Mo 0.000 0.000 0.000; C 0.268 1.643 1.573; C 0.292 0.377 2.230; C -0.992 -0.219 2.051; C -1.828 0.721 1.363; C -1.057 1.860 1.071; H 1.089 2.359 1.532; H 1.132 -0.051 2.776; H -1.310 -1.184 2.443; H -2.864 0.557 1.067; H -1.392 2.732 0.508; Cl -0.980 0.102 -2.093; C 0.603 -1.865 0.035; O 0.985 -2.947 0.095; C 1.905 0.062 -0.460; O 3.032 0.084 -0.683"}}, {"species": "MoCpCl(CO)2⁺", "spin": "doublet", "⟨S²⟩_in_ωB97M-V": 0.76, "spins_relaxed": ["doublet", "quartet"], "starts_relaxed": {"by the learned potential": 52, "by DFT": 5}, "in_ωB97X-D3(BJ)": {"parts": [{"part": "Mo", "count": 1, "Hirshfeld_charge_e": 0.52, "Hirshfeld_spin": 0.66}, {"part": "Cp", "count": 1, "distances_Å": {"Mo–C": [2.285, 2.286, 2.289, 2.352, 2.354]}, "Hirshfeld_charge_e": 0.35, "Hirshfeld_spin": 0.06}, {"part": "Cl", "count": 1, "distances_Å": {"Mo–Cl": 2.228}, "Hirshfeld_charge_e": -0.11, "Hirshfeld_spin": 0.15}, {"part": "CO", "count": 2, "distances_Å": {"Mo–C": 2.045}, "Hirshfeld_charge_e": 0.12, "Hirshfeld_spin": 0.06}], "angles_degrees": {"C–Mo–C": [85], "C–Mo–Cl": [101, 102], "C–Mo–Cp": [112, 113], "Cl–Mo–Cp": [133]}, "zero_point_energy_eV": 2.818, "atoms_Å": "Mo 0.000 0.000 0.000; C 0.359 1.586 1.605; C 0.398 0.301 2.231; C -0.898 -0.284 2.087; C -1.746 0.667 1.432; C -0.977 1.812 1.136; H 1.176 2.307 1.563; H 1.250 -0.136 2.752; H -1.215 -1.250 2.481; H -2.795 0.513 1.169; H -1.326 2.701 0.606; Cl -0.822 0.053 -2.070; C 0.470 -1.980 0.204; O 0.708 -3.075 0.342; C 1.994 0.260 -0.368; O 3.095 0.433 -0.555"}}, {"species": "MoCpCl(CO)2⁻", "spin": "doublet", "⟨S²⟩_in_ωB97M-V": 0.76, "spins_relaxed": ["doublet", "quartet"], "starts_relaxed": {"by the learned potential": 34, "by DFT": 4}, "in_ωB97X-D3(BJ)": {"parts": [{"part": "Mo", "count": 1, "Hirshfeld_charge_e": 0.32, "Hirshfeld_spin": 0.64}, {"part": "Cp", "count": 1, "distances_Å": {"Mo–C": [2.33, 2.354, 2.355, 2.406, 2.406]}, "Hirshfeld_charge_e": -0.31, "Hirshfeld_spin": 0.1}, {"part": "Cl", "count": 1, "distances_Å": {"Mo–Cl": 2.439}, "Hirshfeld_charge_e": -0.43, "Hirshfeld_spin": 0.08}, {"part": "CO", "count": 2, "distances_Å": {"Mo–C": 1.925}, "Hirshfeld_charge_e": -0.29, "Hirshfeld_spin": 0.09}], "angles_degrees": {"C–Mo–C": [78], "C–Mo–Cl": [100], "C–Mo–Cp": [125], "Cl–Mo–Cp": [119]}, "zero_point_energy_eV": 2.771, "atoms_Å": "Mo 0.000 0.000 0.000; C 0.158 1.727 1.592; C 0.176 0.472 2.275; C -1.099 -0.141 2.077; C -1.896 0.731 1.288; C -1.118 1.887 0.988; H 0.981 2.440 1.546; H 0.999 0.071 2.865; H -1.408 -1.111 2.467; H -2.904 0.530 0.925; H -1.431 2.719 0.357; Cl -1.141 0.241 -2.142; C 0.494 -1.859 -0.081; O 0.843 -2.976 -0.063; C 1.832 0.101 -0.582; O 2.969 0.137 -0.859"}}], "notes_on_the_results": {"doubts": ["The triplet of MoCpCl(CO)2 lies too close to its singlet to be sure of its spin.", "The methods disagree on the spin of MoCl(CO)2: the doublet is lower in B2GP-PLYP-D3(BJ), by up to 0.02 eV. The relaxed MoCl(CO)2 is taken as the quartet in every method.", "The quintet of MoCl(CO)2⁺ lies too close to its triplet to be sure of its spin.", "The singlet of MoCp(CO)2⁺ lies too close to its triplet to be sure of its spin.", "The quartet of MoCpCl(CO)⁺ lies too close to its doublet to be sure of its spin.", "In ωB97M-V, MoCpCl(CO)2 at the anion's structure is a mixture of spins (⟨S²⟩ is 0.30, against 0.00 for a pure singlet), and no energy is corrected for that."]}, "run_times": ["search over shapes, conformers and spins, with the learned potential OrbMol-v2, 3 runs (6 to 16 atoms): 29 to 138 s each on 4 vCPUs (AMD EPYC).", "ωB97X-D3(BJ) relaxations of a neutral species, with its vibrations, and its single points in four functionals and with spin–orbit coupling, and its ions at that structure, its Hartree–Fock orbitals and its dipole in small fields, in PySCF (16 atoms): 2,002 s on 16 vCPUs (AMD EPYC).", "search over the ions' shapes, conformers and spins, with the learned potential OrbMol-v2, 5 runs (6 to 16 atoms): 28 to 185 s each on 4 vCPUs (AMD EPYC, Intel Xeon).", "ωB97X-D3(BJ) relaxations of a cation, with its vibrations, and its single points in four functionals and with spin–orbit coupling, in PySCF (16 atoms): 1,900 s on 16 vCPUs (AMD EPYC).", "ωB97X-D3(BJ) relaxations of an anion, with its vibrations, and its single points in four functionals and with spin–orbit coupling, in PySCF (16 atoms): 2,093 s on 16 vCPUs (Intel Xeon).", "ωB97X-D3(BJ) relaxations of a neutral species, with its vibrations, and its single points in four functionals and with spin–orbit coupling, and its ions at that structure, its Hartree–Fock orbitals and its dipole in small fields, in PySCF, 3 runs (6 to 15 atoms): 1,516 to 3,572 s each on 8 vCPUs (AMD EPYC).", "ωB97X-D3(BJ) relaxations of a cation, with its vibrations, and its single points in four functionals and with spin–orbit coupling, in PySCF, 3 runs (6 to 15 atoms): 1,615 to 2,291 s each on 8 vCPUs (AMD EPYC).", "ωB97X-D3(BJ) relaxations of an anion, with its vibrations, and its single points in four functionals and with spin–orbit coupling, in PySCF, 3 runs (6 to 15 atoms): 1,561 to 4,033 s each on 8 vCPUs (AMD EPYC, Intel Xeon).", "ωB97X-D3(BJ) relaxations of a neutral species, with its vibrations, and its single points in four functionals and with spin–orbit coupling, and its ions at that structure, its Hartree–Fock orbitals and its dipole in small fields, in PySCF, 3 runs (1 to 10 atoms): 20 to 519 s each on 4 vCPUs (AMD EPYC).", "ωB97X-D3(BJ) relaxations of a cation, with its vibrations, and its single points in four functionals and with spin–orbit coupling, in PySCF, 3 runs (1 to 10 atoms): 14 to 537 s each on 4 vCPUs (AMD EPYC).", "ωB97X-D3(BJ) relaxations of an anion, with its vibrations, and its single points in four functionals and with spin–orbit coupling, in PySCF, 2 runs (1 to 10 atoms): 13 to 441 s each on 4 vCPUs (AMD EPYC).", "ωB97X-D3(BJ) relaxations of an anion, in PySCF (2 atoms): 14 s on 4 vCPUs (AMD EPYC).", "a repeat of a neutral's Hartree–Fock orbitals, in PySCF (16 atoms): 51 s on 16 vCPUs (AMD EPYC).", "a repeat of two charges' ωB97M-V single points, for the orbital between them, in PySCF (16 atoms): 304 s on 16 vCPUs (Intel Xeon)."]}